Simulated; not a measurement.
{"formula": "Co5Ru", "space_group": "Cm", "property": "Mössbauer parameters", "of": {"nucleus": "99Ru"}, "method": {"name": "r²SCAN", "program": "dft", "known_error": "In our tests its isomer shifts missed 11 measured ones by 0.06 mm/s on average, of a range of 1.9."}, "notes": ["The parameters are for atoms at rest. Velocities are for the γ ray of 89.4 keV. The coupling is eQVzz, for the excited level's tabulated quadrupole moment Q of +231 mb (Stone, IAEA, INDC(NDS)-0833, 2021).", "The hyperfine field rests on the calculated magnetic order, leaves out its orbital and dipolar parts, which can be as large, and isn't given as a value. In our tests on two oxides, with parallel spins, it was 0.9 and 2.9 times the measured one.", "The isomer shift is against Ru metal, from the density at the nucleus by a straight line that is fitted to the measured shifts of 11 sites. Four of those are complex ions, which we calculated in salts of our own choice. We haven't compared this nucleus's calculated couplings with measured ones.", "The gradients are those of the magnetic state, whose order, uneven filling of the orbitals or slight distortion can give a site a gradient or an asymmetry that the structure's symmetry forbids.", "The remaining notes are on the crystal's structure and ground state.", "r²SCAN puts the magnetic metals Cr, Fe and Co too low in energy beside many of their compounds, so one that has been made can seem unstable, most of all where that element is among its competing phases.", "r²SCAN can give a metal moments that are too large, or that the real one lacks, and can choose the wrong order."], "structure": {"cell": {"a": 9.32, "b": 2.535, "c": 5.953, "beta": 105.35}, "sites": [["Co", "2a", 0, 0, 0], ["Co", "2a", 0.0502, 0, 0.5936], ["Co", "2a", 0.3433, 0, 0.6574], ["Co", "2a", 0.3896, 0, 0.2773], ["Co", "2a", 0.6718, 0, 0.3357], ["Ru", "2a", 0.7179, 0, 0.934]], "relaxed_in": "r²SCAN", "starting_structure": "a calculated one from the Alexandria database"}, "values": {"sites": {"Ru": {"isomer_shift_mm_per_s": 0.06, "quadrupole_coupling_mm_per_s": 0.37, "Vzz_1e21_V_per_m2": 4.77, "asymmetry": 0.34, "Vzz_axis": "along b (towards a neighbouring Ru)", "contact_hyperfine_field_T": null}}}, "ground_state": {"method": "r²SCAN", "program": "dft", "energy_above_hull_meV_per_atom": 114, "magnetic_order": "ferromagnetic"}, "notes_on_the_results": {"notes": ["At Ru the calculation gives a contact hyperfine field of −39.6 T, counted as positive along the crystal's net spin moment.", "By Löwdin's projections, Ru's d orbitals hold 7.45 electrons, and dxy + dx²−y² − (dxz + dyz)/2 − dz² is +0.19, with z along the axis of Vzz. These counts move charge from anions to cations, so they compare only between sites with like neighbours, and to about 0.03 electron. A positive imbalance makes Vzz more positive, but uneven p orbitals, which aren't counted, often outweigh it."]}, "run_times": {"this_property": ["r²SCAN single point with electric field gradients, 2 runs (6 atoms, spin-polarised): 95 s (3,240 k-points) and 2.7 min (6,144 k-points) on 16 vCPUs (AMD EPYC).", "r²SCAN single point (6 atoms, 1,500 k-points, spin-polarised): 53 s on 16 vCPUs (AMD EPYC).", "Together these used 82 vCPU-minutes."]}}